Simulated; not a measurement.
{"material": "amorphous SiO₂/largely crystalline HfO₂ with an oxide layer of 50% Dy and 50% Ra", "family": "dipole layers between amorphous silica and largely crystalline hafnia", "design": {"dopant": "Dy", "codopant": "Ra", "share": 50}, "added_cations_1e14_per_cm2": {"Dy": 3.63, "Ra": 3.63}, "method": "Learned potentials made this structure. NEP89 quenched the two films, and PET-MAD relaxed them, and then, with every mass set to 25 u, melted the middle of the stack at 5000 K, held it at 3200 K for 4.5 ps, cooled it to 1400 K in 9 ps and then to 100 K, and relaxed it. r²SCAN in our DFT code at 500 eV (PAW, Γ point, dipole correction) then relaxed it for up to 12 steps, towards 0.12 eV/Å. Atoms tagged 0 stayed where the potentials put them, and those tagged 2 moved as one body. The undoped stacks' and crystalline oxides' values were calculated beforehand in our DFT code, with the same PAW files. A threshold shift is the vacuum step of a blank, which is the same stack with a layer of HfO₂, less this stack's. The learned potential is poor for open 4f shells, so it melted Y in place of Dy, and only the DFT relaxation tells the two apart. There Dy is trivalent, with its 4f electrons held in the core, so their levels are left out of the gap.", "check_against_measurements": "This method missed its check: for six elements, differences between mean shifts were 0.32 V off, where 0.25 was allowed and predicting no change gives 0.44. That supports a large change's direction, and not its size. The other quantities are unchecked. Measured with Dy alone, in other stacks: about −0.25 V from a 1 nm cap, of which an unknown share reached the interface (Van Elshocht et al., Journal of Vacuum Science and Technology B 27, 209, 2009). No measured shift was compared for Ra.", "limits": "There is no silicon channel, gate metal or fixed charge, and the layer was put at the interface by hand. The potentials have no explicit long-range electrostatics. PET-MAD's energies favour large dipoles more than r²SCAN's do, so it probably exaggerates differences between layers. The slab's free faces can set its gap. The melt's height is fixed by an assumed volume for each oxide, which the added thickness mostly repeats.", "note": "This is one small glass. Its step scatters from glass to glass by 0.6 to 1.2 V, depending on the layer, so only the mean of many is a prediction. A state's shares are as our DFT code divides it among the atoms, and another division would give other shares.", "caution": "Some of these results are doubtful; see the notes after them.", "zero_of_the_shifts": "The blank only adds HfO₂ to HfO₂, which should shift nothing, yet its vacuum step lies 0.26 ± 0.05 V from that of the stack with no layer, for an unknown cause. So the zero of these shifts is unsure by about that much, and those from the blank were mostly more negative than the measured ones.", "threshold_shift_of_all_cells_V": {"mean": -0.805, "standard_error": 0.084, "cells": 126, "mean_from_the_stack_with_no_layer": -0.534}, "r2SCAN": {"vacuum_step_hafnia_less_silica_eV": -1.181, "slab_gap_eV": 3.942, "highest_filled_state_shares": {"O": 0.93, "Si": 0.0, "Hf": 0.06, "Ra": 0.01, "Dy": 0.0}, "lowest_empty_state_shares": {"O": 0.43, "Si": 0.0, "Hf": 0.56, "Ra": 0.01, "Dy": 0.0}, "threshold_shift_V": 0.174, "largest_force_left_eV_per_angstrom": 0.062, "dopants": {"Dy": {"effective_coordination_number": 5.4, "oxygen_bond_angstrom": 2.251, "share_of_its_oxygens_on_Si": 0.7, "share_of_its_oxygens_on_Hf": 0.45}, "Ra": {"effective_coordination_number": 6.73, "oxygen_bond_angstrom": 2.82, "share_of_its_oxygens_on_Si": 0.43, "share_of_its_oxygens_on_Hf": 0.75}}, "Si_O_Si_bridges": 39, "oxygens_on_one_Si": 18, "O_O_bonds": 0}, "structure_from_the_learned_potentials": {"cell_angstrom": [10.5, 10.5, 29.0], "elements": "O Si O Si O O O O O O Si O Si O O O O Si O Si O O O Si O O Si O O O O Si Si Si O O Si O Si O O O O O O O Si Si Si O Si O Si Si O Si O O O O Si O Si Si O O O O O O Si O O Hf O O Hf Hf Hf Hf O Hf O O Hf O Hf Hf Hf Hf O Hf O O O Hf O O Hf Hf O O O O O O O O O O O Hf Hf O O O O O Hf O Hf Hf O Hf Hf O O O Hf O O O O O O O Hf O O O O O O O Ra Ra O Dy O O O O Dy Ra O O O O Dy Ra O Dy", "tags": "011100111010010010100100011001100000111000110001110100000111101111111011211212222112122221111221122112222122121211212221211211122221121111121211111111111111111111", "positions_angstrom": [[3.092, 1.121, 7.401], [3.63, 9.985, 10.394], [2.786, 10.274, 11.828], [9.042, 0.848, 11.305], [2.183, 6.984, 5.61], [3.866, 6.94, 7.651], [1.73, 1.958, 9.622], [9.433, 8.094, 9.841], [6.188, 9.2, 16.411], [9.058, 6.115, 8.319], [6.328, 0.039, 15.47], [5.565, 9.463, 7.243], [1.804, 0.98, 8.367], [0.08, 3.867, 9.052], [3.583, 2.873, 5.587], [0.832, 9.074, 6.249], [9.337, 1.538, 9.865], [8.568, 6.41, 6.809], [2.481, 10.063, 9.221], [7.041, 9.083, 7.804], [3.903, 4.361, 7.884], [0.319, 6.065, 10.346], [1.005, 6.893, 7.922], [4.42, 4.039, 6.37], [9.868, 6.897, 5.919], [10.29, 1.932, 19.792], [4.313, 6.321, 14.044], [9.535, 0.22, 5.24], [8.294, 2.97, 7.87], [8.314, 3.845, 10.448], [7.908, 0.129, 15.0], [8.001, 0.454, 5.773], [0.483, 0.132, 5.975], [3.167, 1.306, 5.796], [6.786, 10.088, 5.035], [8.024, 4.979, 6.186], [1.169, 4.659, 10.032], [7.019, 9.113, 9.375], [5.312, 7.212, 11.074], [7.524, 7.674, 7.051], [7.779, 2.079, 5.595], [0.487, 0.898, 7.422], [4.323, 8.484, 10.719], [6.954, 7.536, 11.244], [7.997, 10.326, 7.302], [5.934, 3.531, 6.577], [3.774, 6.914, 6.006], [9.152, 3.082, 9.253], [3.114, 3.244, 14.144], [7.863, 1.759, 11.992], [7.532, 3.424, 6.518], [5.304, 6.468, 15.27], [3.947, 5.738, 8.757], [5.308, 9.598, 5.646], [4.627, 8.132, 5.294], [0.841, 7.464, 6.398], [4.285, 0.281, 5.228], [3.653, 2.498, 12.814], [10.31, 0.85, 12.29], [4.79, 0.59, 10.519], [8.646, 4.181, 14.658], [4.343, 5.45, 5.542], [10.256, 6.875, 9.078], [8.007, 8.554, 10.505], [5.09, 6.135, 9.852], [8.874, 4.092, 13.009], [3.608, 2.586, 15.558], [2.59, 5.344, 9.621], [8.421, 9.826, 11.447], [1.712, 0.873, 5.164], [7.786, 3.455, 11.941], [6.268, 3.598, 12.346], [3.769, 3.161, 21.958], [9.541, 0.056, 19.875], [8.097, 2.77, 15.173], [8.969, 8.408, 23.913], [2.515, 9.194, 13.478], [10.266, 3.157, 23.541], [2.355, 8.409, 22.44], [5.018, 3.157, 23.542], [6.49, 10.157, 22.15], [8.513, 1.395, 16.653], [6.378, 3.257, 19.174], [9.018, 6.656, 21.955], [2.924, 10.126, 19.351], [8.969, 1.41, 23.912], [10.266, 6.656, 23.54], [10.267, 10.156, 23.541], [7.603, 1.407, 22.437], [1.833, 1.604, 16.14], [8.434, 10.398, 18.162], [8.48, 3.204, 19.77], [6.688, 7.386, 18.166], [9.018, 10.156, 21.955], [3.72, 8.41, 23.916], [10.274, 4.727, 17.389], [0.836, 10.04, 19.241], [3.72, 4.914, 23.917], [2.354, 4.91, 22.441], [8.193, 6.859, 19.442], [1.544, 2.827, 14.222], [0.91, 4.907, 23.963], [3.72, 1.41, 23.915], [8.97, 4.909, 23.913], [1.241, 6.659, 22.152], [8.815, 3.141, 17.74], [9.02, 3.157, 21.954], [6.163, 8.406, 23.961], [2.278, 8.087, 20.209], [6.491, 3.157, 22.152], [5.016, 0.568, 19.347], [5.017, 10.156, 23.542], [4.833, 2.419, 20.008], [8.833, 6.124, 17.599], [6.162, 1.407, 23.963], [10.074, 4.588, 15.37], [1.24, 3.157, 22.153], [1.241, 10.159, 22.153], [7.604, 4.907, 22.437], [9.959, 7.769, 19.521], [2.353, 1.408, 22.441], [0.981, 6.548, 19.894], [10.346, 0.862, 16.037], [7.603, 8.408, 22.438], [6.222, 9.492, 18.527], [1.185, 3.092, 17.506], [6.386, 1.175, 16.681], [3.769, 10.158, 21.957], [5.017, 6.656, 23.541], [6.49, 6.657, 22.15], [3.769, 6.66, 21.957], [3.612, 3.368, 18.861], [7.843, 1.377, 20.383], [0.912, 8.408, 23.965], [1.242, 6.116, 17.94], [4.373, 8.762, 18.715], [1.56, 3.116, 19.509], [7.718, 5.087, 20.317], [10.305, 4.558, 19.517], [0.912, 1.406, 23.965], [2.596, 0.379, 17.511], [6.162, 4.906, 23.963], [7.403, 8.633, 20.199], [2.581, 1.478, 20.325], [0.669, 5.926, 13.227], [0.706, 8.555, 16.994], [1.854, 10.429, 14.804], [7.416, 7.239, 15.997], [9.273, 8.223, 15.289], [3.079, 7.406, 14.175], [2.206, 4.929, 20.374], [0.75, 8.585, 13.138], [1.721, 1.894, 11.776], [5.754, 3.77, 16.501], [5.371, 0.212, 14.194], [3.502, 4.849, 14.094], [1.273, 3.987, 11.476], [7.611, 5.326, 15.001], [5.511, 1.486, 12.346], [4.535, 6.282, 19.453], [4.885, 6.595, 12.518], [9.866, 10.008, 14.181]]}, "structure_after_r2SCAN": {"cell_angstrom": [10.5, 10.5, 29.0], "elements": "O Si O Si O O O O O O Si O Si O O O O Si O Si O O O Si O O Si O O O O Si Si Si O O Si O Si O O O O O O O Si Si Si O Si O Si Si O Si O O O O Si O Si Si O O O O O O Si O O Hf O O Hf Hf Hf Hf O Hf O O Hf O Hf Hf Hf Hf O Hf O O O Hf O O Hf Hf O O O O O O O O O O O Hf Hf O O O O O Hf O Hf Hf O Hf Hf O O O Hf O O O O O O O Hf O O O O O O O Ra Ra O Dy O O O O Dy Ra O O O O Dy Ra O Dy", "tags": "011100111010010010100100011001100000111000110001110100000111101111111011211212222112122221111221122112222122121211212221211211122221121111121211111111111111111111", "positions_angstrom": [[3.092, 1.121, 7.401], [3.608, 9.99, 10.287], [2.81, 10.374, 11.711], [8.947, 0.903, 11.243], [2.183, 6.984, 5.61], [3.866, 6.94, 7.651], [1.735, 1.975, 9.593], [9.399, 8.106, 9.821], [5.988, 9.142, 16.105], [9.058, 6.115, 8.319], [6.149, -0.01, 15.189], [5.565, 9.463, 7.243], [1.804, 0.98, 8.367], [0.094, 3.898, 9.002], [3.583, 2.873, 5.587], [0.832, 9.074, 6.249], [9.348, 1.572, 9.821], [8.568, 6.41, 6.809], [2.413, 10.034, 9.154], [7.041, 9.083, 7.804], [3.903, 4.361, 7.884], [0.316, 6.086, 10.331], [1.005, 6.893, 7.922], [4.42, 4.039, 6.37], [9.868, 6.897, 5.919], [10.047, 1.925, 19.511], [4.128, 6.339, 13.964], [9.535, 0.22, 5.24], [8.294, 2.97, 7.87], [8.267, 3.901, 10.311], [7.73, 0.078, 14.725], [8.001, 0.454, 5.773], [0.483, 0.132, 5.975], [3.167, 1.306, 5.796], [6.786, 10.088, 5.035], [8.024, 4.979, 6.186], [1.167, 4.685, 10.007], [6.995, 9.109, 9.368], [5.271, 7.226, 11.056], [7.524, 7.674, 7.051], [7.779, 2.079, 5.595], [0.487, 0.898, 7.422], [4.268, 8.481, 10.673], [6.913, 7.567, 11.259], [7.997, 10.326, 7.302], [5.934, 3.531, 6.577], [3.774, 6.914, 6.006], [9.173, 3.112, 9.214], [2.958, 3.278, 14.0], [7.708, 1.795, 11.812], [7.532, 3.424, 6.518], [5.079, 6.437, 15.221], [3.947, 5.738, 8.757], [5.308, 9.598, 5.646], [4.627, 8.132, 5.294], [0.841, 7.464, 6.398], [4.285, 0.281, 5.228], [3.544, 2.542, 12.686], [10.177, 0.948, 12.258], [4.795, 0.562, 10.279], [8.398, 4.161, 14.448], [4.343, 5.45, 5.542], [10.246, 6.892, 9.075], [7.978, 8.561, 10.502], [5.103, 6.146, 9.828], [8.671, 4.136, 12.821], [3.419, 2.58, 15.395], [2.588, 5.371, 9.605], [8.393, 9.851, 11.418], [1.712, 0.873, 5.164], [7.62, 3.493, 11.742], [6.079, 3.626, 12.018], [3.534, 3.164, 21.668], [9.299, 0.03, 19.589], [7.829, 2.738, 14.904], [8.734, 8.411, 23.623], [2.416, 9.215, 13.292], [10.031, 3.159, 23.251], [2.12, 8.412, 22.15], [4.783, 3.16, 23.253], [6.255, 10.16, 21.861], [8.306, 1.38, 16.366], [6.137, 3.254, 18.932], [8.784, 6.659, 21.665], [2.72, 10.122, 19.093], [8.734, 1.413, 23.623], [10.031, 6.659, 23.251], [10.032, 10.159, 23.252], [7.368, 1.41, 22.147], [1.618, 1.603, 15.903], [8.248, 10.365, 17.86], [8.243, 3.198, 19.481], [6.475, 7.424, 17.921], [8.783, 10.159, 21.666], [3.485, 8.413, 23.626], [10.049, 4.739, 17.152], [0.615, 10.062, 19.014], [3.485, 4.916, 23.627], [2.119, 4.913, 22.151], [7.958, 6.876, 19.189], [1.386, 2.86, 14.023], [0.676, 4.91, 23.673], [3.485, 1.413, 23.626], [8.735, 4.912, 23.624], [1.006, 6.662, 21.862], [8.571, 3.135, 17.463], [8.785, 3.16, 21.665], [5.928, 8.409, 23.671], [2.058, 8.094, 19.92], [6.256, 3.159, 21.862], [4.786, 0.573, 19.092], [4.782, 10.159, 23.252], [4.586, 2.423, 19.738], [8.621, 6.156, 17.36], [5.927, 1.41, 23.674], [9.825, 4.543, 15.161], [1.006, 3.16, 21.864], [1.006, 10.162, 21.863], [7.369, 4.91, 22.148], [9.733, 7.772, 19.28], [2.118, 1.411, 22.152], [0.762, 6.563, 19.618], [10.139, 0.857, 15.775], [7.368, 8.41, 22.148], [5.992, 9.501, 18.206], [0.948, 3.097, 17.253], [6.187, 1.093, 16.427], [3.534, 10.161, 21.668], [4.782, 6.659, 23.251], [6.255, 6.66, 21.861], [3.535, 6.663, 21.667], [3.383, 3.373, 18.586], [7.611, 1.37, 20.095], [0.677, 8.41, 23.675], [1.021, 6.128, 17.666], [4.149, 8.787, 18.401], [1.315, 3.105, 19.241], [7.489, 5.089, 20.035], [10.076, 4.549, 19.255], [0.677, 1.409, 23.675], [2.376, 0.392, 17.272], [5.927, 4.909, 23.673], [7.213, 8.676, 19.935], [2.358, 1.485, 20.053], [0.494, 5.96, 13.161], [0.469, 8.611, 16.791], [1.678, 10.44, 14.574], [7.251, 7.212, 15.754], [9.119, 8.108, 14.946], [2.904, 7.428, 14.041], [1.966, 4.927, 20.097], [0.685, 8.632, 12.824], [1.598, 1.915, 11.747], [5.549, 3.786, 16.343], [5.186, 0.163, 13.916], [3.309, 4.88, 13.96], [1.237, 4.011, 11.439], [7.352, 5.292, 14.798], [5.349, 1.508, 12.126], [4.239, 6.264, 19.068], [4.809, 6.624, 12.485], [9.728, 9.937, 13.947]]}, "notes_on_the_results": {"known_limit": "Where our DFT code holds a lanthanide's 4f shell in the core, it uses pslibrary's PAW files with an added f projector. That projector was set by agreement with VASP, so a repeat in VASP isn't wholly independent. "}, "run_times": ["melt and quench of 2 cells with the learned potential PET-MAD, 64 runs (162 atoms): 3,016 to 5,166 s each on 4 vCPUs (AMD EPYC, Intel Xeon).", "r²SCAN relaxation in our DFT code, 126 runs (162 atoms): 286 to 3,027 s each on 16 vCPUs (AMD EPYC, Intel Xeon).", "HSE06 single point in our DFT code, 4 runs (162 atoms): 567 to 840 s each on 16 vCPUs (AMD EPYC)."]}